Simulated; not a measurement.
{"formula": "SrReH9", "space_group": "P6_3/mmc", "property": "refractive index and optical absorption", "method": {"name": "r²SCAN by independent particles, moved to HSE06's gap, without excitons, local fields, phonons or spin–orbit coupling", "program": "dft", "known_error": "In our tests on 54 crystals with direct gaps over 1.2 eV, it missed the refractive index measured below the gap by 3% on average, while Abbe numbers were about a quarter too high, and absorption near the edge was often only half the measured."}, "notes": ["If p, d or f levels of Re form a band edge, spin–orbit coupling mixes them, which can brighten a weak or forbidden transition, though not one that parity forbids, and can shrink the spread between polarisations.", "The remaining notes are on the crystal's structure and ground state.", "The gap in r²SCAN is typically 20 to 30% too narrow, by our tests.", "With spin–orbit coupling a gap in r²SCAN is usually too narrow, so it needn't be nearer the real one than the gap without."], "caution": "Some of these results are doubtful; see the notes after them.", "structure": {"cell": {"a": 5.006, "c": 9.219}, "sites": [["Sr", "2a", 0, 0, 0], ["Re", "2c", "1/3", "2/3", 0.25], ["H", "6h", 0.1426, 0.2852, 0.25], ["H", "12k", 0.4724, 0.9448, 0.1203]], "relaxed_in": "r²SCAN", "starting_structure": "a guess, made by putting other elements into another crystal's structure, and relaxing or resizing it with learned potentials"}, "values": {"refractive_index_at_long_wavelengths": 1.96, "electronic_permittivity": 3.84, "refractive_index_at_589_nm": 2.0, "refractive_index_at_589_nm_by_polarisation": {"across c": 1.98, "along c": 2.04}, "birefringence_at_long_wavelengths": 0.054, "birefringence_at_589_nm": 0.061, "abbe_number": 34, "onset_of_direct_absorption_at_1_per_μm_eV": 5.57, "onset_above_band_gap_eV": 0.71, "onset_of_direct_absorption_at_10_per_μm_eV": 5.97, "direct_absorption_at_589_nm_per_μm": 0, "efficiency_of_an_ideal_solar_cell_0.5_μm_thick_by_direct_absorption_percent": 0.0}, "ground_state": {"method": "r²SCAN", "program": "dft", "energy_above_hull_meV_per_atom": 0, "magnetic_order": "none"}, "notes_on_the_results": {"notes": ["Every transition is moved up by 0.71 eV, which makes the least direct gap 4.86 eV, as in HSE06. That is also its band gap.", "The transition across r²SCAN's least direct gap, at Γ, is forbidden or nearly so: its Kane energy 2|p|²/m is under 0.01 eV. The first transition at that point whose mean Kane energy is 1 eV or more lies 1.31 eV higher.", "Direct absorption that is under 1 per μm, but can still matter in a thick piece, begins at the least direct gap of 4.86 eV.", "Some polarisation reaches 1 per μm at 5.52 eV, and at 5.78 eV all of them do, a spread of 0.26 eV. By axis, it is first reached at 5.78 eV across c and 5.52 eV along c.", "Up to 12 eV, the mean ε₂, smoothed by 0.1 eV, has peaks of 7.5 at 7.1 eV, 6.0 at 8.9 eV and 5.1 at 10.5 eV.", "Spin–orbit coupling, which is left out, narrows the least direct gap by 0.29 eV, and may move the onsets by as much.", "The onsets share the error of HSE06's gap. In our tests on crystals other than halides to which it gave 4 to 6 eV, HSE06 missed 14 measured band gaps by 0.4 eV on average, nearly always too narrow, and 28 edges of absorption by as much, either way."]}, "run_times": {"this_property": ["HSE06 single point with band energies (22 atoms, 32 k-points, bands at 1 k-point): 12 s on 16 vCPUs (Intel Xeon).", "r²SCAN single point with independent-particle optics (22 atoms, 108 k-points, 105 bands, k·p interpolation between the k-points): 2.0 min on 4 vCPUs (Intel Xeon).", "r²SCAN single point with independent-particle optics (22 atoms, 108 k-points, 1 k-point for the optics, 53 empty bands): 20 s on 4 vCPUs (Intel Xeon).", "Together these used 13 vCPU-minutes."]}}